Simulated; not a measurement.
{"formula": "CaF2", "space_group": "Fm-3m", "property": "a dopant's or impurity's charge states, levels and formation energy", "of": {"defect": "Co on Ca's site"}, "series": ["Guests on Ca's site in CaF2 (Fm-3m)", "Co on Ca's site in different crystals"], "results": {"r²SCAN": {"method": {"name": "r²SCAN supercell at one k-point, searched from several starting structures in PBEsol, corrected for its size, and set against HSE06's band edges", "program": "VASP 6.6.1 for the supercells and the alignment of the band edges, and our DFT code for the host's permittivities, gap in HSE06 and competing phases, with our own scripts for the search, the relaxations and the size correction", "known_error": "As it's run here, against 45 measured levels of 3d metals on a site (19 in Si or Ge), this method was 0.21 eV off on average, or 17% of the gap (101% at worst), and mostly too high, where guessing mid-gap is 24% off. Any that it didn't find in the gap (8) count as at its edge. That missed our pass mark, since it often mistook the change from one guest to another. As it's run here, 30 levels of 3d metals were 0.19 eV from measured ones on average, or 22% of their mean depth, and mostly too high. Any that it didn't find in the gap (1) count as at its edge. The tests of the method as it's run here weren't blind: the calculation, and our rules for which values count, were refined after results on those cases had been seen, though nothing was fitted to them. With earlier builds and no larger supercell, a blind test passed our mark on 28 levels of Ti to Cu, nearly all in tetrahedral semiconductors, whose depths were 0.18 eV from measured ones on average (21% of the mean depth), though both in gaps of over 3.5 eV were 0.8 eV too high. Formation energies were checked only for 8 interstitial 3d metals in Si, and were 0.43 eV (16%) from measured ones on average, and mostly too low.", "formation_energies": "They are VASP's, and aren't shifted to our DFT code's, since no repeat in that code gave one. Only one of the host's elements is set by our DFT code's formation energy of the host. VASP's PAW files here are lighter, and on 247 binary compounds such files' formation energies differed from our DFT code's by 2% on average, but by up to 0.6 eV an ion in oxides."}, "values": {"stable_charges": null, "transition_levels": null, "formation_energy_with_fermi_level_at_valence_band_top_eV": null, "formation_energy_with_fermi_level_in_mid_gap_eV": null}}, "HSE06": {"method": {"name": "HSE06 supercell at one k-point, with the atoms relaxed from where r²SCAN left them after a search in PBEsol, and also from where the other hybrid did, and corrected for its size", "program": "Our DFT code, after the semilocal runs in VASP 6.6.1, with our own scripts for the search, the relaxations and the size correction", "known_error": "As it's run here, against 45 measured levels of 3d metals on a site (19 in Si or Ge), this method was 0.18 eV off on average, or 16% of the gap (101% at worst), where guessing mid-gap is 24% off. Any that it didn't find in the gap (7) count as at its edge. That missed our pass mark, since it often mistook the change from one guest to another. As it's run here, 30 levels of 3d metals were 0.18 eV from measured ones on average, or 21% of their mean depth. Any that it didn't find in the gap (5) count as at its edge. The tests of the method as it's run here weren't blind: the calculation, and our rules for which values count, were refined after results on those cases had been seen, though nothing was fitted to them."}, "values": {"stable_charges": null, "transition_levels": null}}, "DD-RSH-CAM": {"method": {"name": "DD-RSH-CAM supercell at one k-point, with the atoms relaxed from where r²SCAN left them after a search in PBEsol, and also from where the other hybrid did, and corrected for its size", "program": "Our DFT code, after the semilocal runs in VASP 6.6.1, with our own scripts for the search, the relaxations and the size correction", "known_error": "As it's run here, against 42 measured levels of 3d metals on a site (19 in Si or Ge), this method was 0.23 eV off on average, or 19% of the gap (89% at worst), where guessing mid-gap is 24% off. Any that it didn't find in the gap (7) count as at its edge. That missed our pass mark, since it often mistook the change from one guest to another. It gave no value for 3 more. As it's run here, 27 levels of 3d metals were 0.44 eV from measured ones on average, or 51% of their mean depth. We count that as a miss. Any that it didn't find in the gap (7) count as at its edge. It gave no value for 3 more, which may be the harder ones. The tests of the method as it's run here weren't blind: the calculation, and our rules for which values count, were refined after results on those cases had been seen, though nothing was fitted to them."}, "values": {"stable_charges": null, "transition_levels": null}}}, "agreement": "No functional gave this defect settled charges or levels, so there are none to compare. At a charge of +2 the two hybrids ended in different structures. Each tried the other's only where its notes say so, and no value of r²SCAN's comes from either. At a charge of +3 their spins differ, with a net moment of 0 μB in r²SCAN, 4 μB in HSE06 and 4 μB in DD-RSH-CAM. At a charge of +2 their spins differ, with a net moment of 1 μB in r²SCAN, 1 μB in HSE06 and 5 μB in DD-RSH-CAM.", "explaining_quantities": {"about": "These are for the first supercell, and the charges that came out stable, except those whose energy is only an estimate. Each functional relaxes from the last one's structure, and stops once it's predicted to gain under 8 meV more (16 in r²SCAN, after its first step), so distances may be a few hundredths of an Å off its own minimum, or still the last one's. One k-point can split bonds that should be equal, by as much as 6% for a soft centre in a narrow gap, and so a splitting of that size doesn't show a real distortion. A guest's move off its site may be false too. Orbitals are Kohn–Sham ones at the supercell's one k-point, which misses the band edges, and count from that functional's own valence-band top with no correction for the cell's charge, so they aren't transition levels. The nearest atoms needn't all be bonded.", "host_band_edges_on_r²SCAN's_structure_with_the_mean_potentials_aligned": {"r²SCAN": {"valence_band_top_eV": 0.0, "conduction_band_bottom_eV": 8.04}, "HSE06": {"valence_band_top_eV": -1.04, "conduction_band_bottom_eV": 8.41}}, "r²SCAN": {"moments_and_shares": "within VASP's atomic spheres", "nearest_atoms_of_the_replaced_atom_Å": {"F": [2.35, 2.35, 2.35, 2.35, 2.35, 2.35, 2.35, 2.35]}, "by_charge": {"+2": {"is_settled": false, "nearest_atoms_Å": {"F": [1.79, 1.79, 1.8, 1.8, 1.83, 1.84, 3.07, 3.07]}, "guest_off_its_site_Å": 0.45, "largest_move_of_a_host_atom_Å": 0.88, "the_cell's_moment_μB": 1, "moment_on_the_guest_μB": 0.87, "highest_filled_orbital": {"eV": 0.15, "percent_on_the_guest": 1}, "lowest_empty_orbital": {"eV": 1.18, "percent_on_the_guest": 78}}, "+1": {"is_settled": false, "nearest_atoms_Å": {"F": [1.9, 1.91, 1.91, 1.92, 2.22, 2.23, 2.51, 2.84]}, "guest_off_its_site_Å": 0.16, "largest_move_of_a_host_atom_Å": 0.55, "the_cell's_moment_μB": 4, "moment_on_the_guest_μB": 3.22, "highest_filled_orbital": {"eV": 0.63, "percent_on_the_guest": 79}, "lowest_empty_orbital": {"eV": 1.52, "percent_on_the_guest": 87}}, "0": {"is_settled": false, "no_atom_moved_in_this_functional": true, "nearest_atoms_Å": {"F": [2.1, 2.13, 2.13, 2.14, 2.32, 2.35, 2.4, 2.48]}, "guest_off_its_site_Å": 0.05, "largest_move_of_a_host_atom_Å": 0.24, "the_cell's_moment_μB": 3, "moment_on_the_guest_μB": 2.79, "highest_filled_orbital": {"eV": 2.67, "percent_on_the_guest": 96}, "lowest_empty_orbital": {"eV": 5.57, "percent_on_the_guest": 94}}, "-1": {"is_settled": false, "nearest_atoms_Å": {"F": [2.01, 2.01, 2.12, 2.12, 3.09, 3.09, 3.13, 3.14]}, "guest_off_its_site_Å": 0.9, "largest_move_of_a_host_atom_Å": 0.17, "the_cell's_moment_μB": 2, "moment_on_the_guest_μB": 1.99, "highest_filled_orbital": {"eV": 5.93, "percent_on_the_guest": 97}, "lowest_empty_orbital": {"eV": 8.06, "percent_on_the_guest": 96}}, "-3": {"is_settled": false, "nearest_atoms_Å": {"F": [2.48, 2.59, 2.61, 2.98, 3.03, 3.05], "Ca": [2.96, 2.99, 3.0]}, "guest_off_its_site_Å": 1.03, "largest_move_of_a_host_atom_Å": 2.04, "the_cell's_moment_μB": 2, "moment_on_the_guest_μB": 2.02, "highest_filled_orbital": {"eV": 6.05, "percent_on_the_guest": 98}, "lowest_empty_orbital": {"eV": 8.25, "percent_on_the_guest": 77}}}}, "HSE06": {"moments_and_shares": "Hirshfeld's and Voronoi's, in our DFT code", "nearest_atoms_of_the_replaced_atom_Å": {"F": [2.35, 2.35, 2.35, 2.35, 2.35, 2.35, 2.35, 2.35]}, "by_charge": {"+2": {"is_settled": false, "nearest_atoms_Å": {"F": [1.77, 1.77, 1.78, 1.78, 1.81, 1.82, 3.11, 3.12]}, "guest_off_its_site_Å": 0.46, "largest_move_of_a_host_atom_Å": 0.91, "the_cell's_moment_μB": 1, "moment_on_the_guest_μB": 0.97, "highest_filled_orbital": {"eV": 0.14, "percent_on_the_guest": 0}, "lowest_empty_orbital": {"eV": 3.39, "percent_on_the_guest": 79}}, "+1": {"is_settled": false, "nearest_atoms_Å": {"F": [1.88, 1.89, 1.9, 1.91, 2.22, 2.23, 2.53, 2.85]}, "guest_off_its_site_Å": 0.16, "largest_move_of_a_host_atom_Å": 0.57, "the_cell's_moment_μB": 4, "moment_on_the_guest_μB": 3.35, "highest_filled_orbital": {"eV": 0.02, "percent_on_the_guest": 1}, "lowest_empty_orbital": {"eV": 3.87, "percent_on_the_guest": 86}}, "0": {"is_settled": false, "no_atom_moved_in_this_functional": true, "nearest_atoms_Å": {"F": [2.1, 2.13, 2.13, 2.14, 2.32, 2.35, 2.4, 2.48]}, "guest_off_its_site_Å": 0.05, "largest_move_of_a_host_atom_Å": 0.24, "the_cell's_moment_μB": 3, "moment_on_the_guest_μB": 2.8, "highest_filled_orbital": {"eV": 2.04, "percent_on_the_guest": 91}, "lowest_empty_orbital": {"eV": 8.24, "percent_on_the_guest": 90}}, "-1": {"is_settled": false, "nearest_atoms_Å": {"F": [2.34, 2.34, 2.37, 2.37, 2.44, 2.46, 2.55, 2.57]}, "guest_off_its_site_Å": 0.05, "largest_move_of_a_host_atom_Å": 0.19, "the_cell's_moment_μB": 2, "moment_on_the_guest_μB": 1.94, "highest_filled_orbital": {"eV": 6.78, "percent_on_the_guest": 93}, "lowest_empty_orbital": {"eV": 9.71, "percent_on_the_guest": 16}}, "-3": {"is_settled": false, "nearest_atoms_Å": {"F": [2.51, 2.63, 2.66, 3.01, 3.02, 3.05], "Ca": [2.96, 2.99, 2.99]}, "guest_off_its_site_Å": 1.03, "largest_move_of_a_host_atom_Å": 2.04, "the_cell's_moment_μB": 2, "moment_on_the_guest_μB": 2.03, "highest_filled_orbital": {"eV": 6.37, "percent_on_the_guest": 49}, "lowest_empty_orbital": {"eV": 9.87, "percent_on_the_guest": 23}}}}, "DD-RSH-CAM": {"moments_and_shares": "Hirshfeld's and Voronoi's, in our DFT code", "nearest_atoms_of_the_replaced_atom_Å": {"F": [2.35, 2.35, 2.35, 2.35, 2.35, 2.35, 2.35, 2.35]}, "by_charge": {"+3": {"is_settled": false, "nearest_atoms_Å": {"F": [1.77, 1.78, 1.78, 1.79, 1.87, 1.87, 3.03, 3.29]}, "guest_off_its_site_Å": 0.4, "largest_move_of_a_host_atom_Å": 0.92, "the_cell's_moment_μB": 4, "moment_on_the_guest_μB": 3.97, "highest_filled_orbital": {"eV": 0.06, "percent_on_the_guest": 0}, "lowest_empty_orbital": {"eV": 7.78, "percent_on_the_guest": 81}}, "+2": {"is_settled": false, "nearest_atoms_Å": {"F": [1.78, 1.87, 1.87, 1.9, 2.0, 2.25, 2.86, 2.95]}, "guest_off_its_site_Å": 0.54, "largest_move_of_a_host_atom_Å": 0.69, "the_cell's_moment_μB": 5, "moment_on_the_guest_μB": 3.56, "highest_filled_orbital": {"eV": -0.04, "percent_on_the_guest": 0}, "lowest_empty_orbital": {"eV": 7.72, "percent_on_the_guest": 1}}, "+1": {"is_settled": false, "nearest_atoms_Å": {"F": [1.84, 1.84, 1.86, 1.88, 2.16, 2.2, 2.71, 2.94]}, "guest_off_its_site_Å": 0.2, "largest_move_of_a_host_atom_Å": 0.63, "the_cell's_moment_μB": 4, "moment_on_the_guest_μB": 3.59, "highest_filled_orbital": {"eV": 0.02, "percent_on_the_guest": 0}, "lowest_empty_orbital": {"eV": 10.2, "percent_on_the_guest": 87}}, "0": {"is_settled": false, "no_atom_moved_in_this_functional": true, "nearest_atoms_Å": {"F": [2.1, 2.13, 2.13, 2.14, 2.32, 2.35, 2.4, 2.48]}, "guest_off_its_site_Å": 0.05, "largest_move_of_a_host_atom_Å": 0.24, "the_cell's_moment_μB": 3, "moment_on_the_guest_μB": 2.87, "highest_filled_orbital": {"eV": 1.18, "percent_on_the_guest": 87}, "lowest_empty_orbital": {"eV": 13.7, "percent_on_the_guest": 8}}, "-1": {"is_settled": false, "nearest_atoms_Å": {"F": [2.37, 2.38, 2.41, 2.41, 2.46, 2.47, 2.59, 2.6]}, "guest_off_its_site_Å": 0.06, "largest_move_of_a_host_atom_Å": 0.21, "the_cell's_moment_μB": 2, "moment_on_the_guest_μB": 1.95, "highest_filled_orbital": {"eV": 6.7, "percent_on_the_guest": 94}, "lowest_empty_orbital": {"eV": 13.69, "percent_on_the_guest": 14}}, "-3": {"is_settled": false, "nearest_atoms_Å": {"F": [2.57, 2.75, 2.78, 2.97, 3.0, 3.07], "Ca": [3.06, 3.11, 3.12]}, "guest_off_its_site_Å": 0.92, "largest_move_of_a_host_atom_Å": 2.03, "the_cell's_moment_μB": 2, "moment_on_the_guest_μB": 2.04, "highest_filled_orbital": {"eV": 8.31, "percent_on_the_guest": 49}, "lowest_empty_orbital": {"eV": 13.81, "percent_on_the_guest": 17}}, "-4": {"is_settled": false, "nearest_atoms_Å": {"F": [2.37, 2.71, 3.06, 3.23, 3.37], "Ca": [2.84, 2.95, 3.3]}, "guest_off_its_site_Å": 1.07, "largest_move_of_a_host_atom_Å": 1.98, "the_cell's_moment_μB": 1, "moment_on_the_guest_μB": 1.81, "highest_filled_orbital": {"eV": 10.07, "percent_on_the_guest": 29}, "lowest_empty_orbital": {"eV": 13.61, "percent_on_the_guest": 19}}}}}, "structure": {"host": {"relaxed_in": "r²SCAN", "relaxed_by": "our DFT code", "cell": {"a": 5.438}, "sites": [["Ca", "4a", 0, 0, 0], ["F", "8c", 0.25, 0.25, 0.25]], "starting_structure": "a measured one from the Crystallography Open Database"}, "defect_in_r²SCAN": {"supercell_vectors_Å": [[-2.719, 5.438, 8.157], [8.157, 5.438, 2.719], [-8.157, 5.438, -2.719]], "the_16_nearest_atoms_from_the_guest_by_charge_Å": {"+2, not settled": [["F", 0.39, 1.24, -1.23], ["F", -1.21, -0.94, -0.94], ["F", -1.24, 0.9, 0.93], ["F", 0.42, -1.24, 1.24], ["F", 1.18, -0.99, -1.0], ["F", 1.14, 1.03, 1.01], ["F", -2.08, 1.61, -1.58], ["F", -2.05, -1.64, 1.58], ["Ca", 2.34, -0.04, 2.79], ["Ca", 2.31, -2.83, -0.05], ["Ca", 2.37, -0.03, -2.8], ["Ca", 2.41, 2.82, -0.01], ["Ca", -0.42, 2.72, 2.72], ["Ca", -0.58, 2.78, -2.75], ["F", 3.46, -1.39, 1.33], ["F", 3.49, 1.37, -1.38]], "+1, not settled": [["F", 0.99, 1.11, -1.18], ["F", -1.22, 0.9, 1.16], ["F", 0.88, -1.18, 1.22], ["F", -1.25, -1.09, -0.98], ["F", 1.23, 1.29, 1.32], ["F", 1.2, -1.36, -1.29], ["F", -1.55, 1.42, -1.36], ["F", -1.67, -1.64, 1.61], ["Ca", 2.6, -0.08, -2.69], ["Ca", 2.55, -2.78, 0.0], ["Ca", 2.62, 2.71, 0.07], ["Ca", 2.57, -0.02, 2.78], ["Ca", -0.2, 2.7, -2.68], ["Ca", -0.09, 2.65, 2.75], ["Ca", -0.1, -2.8, -2.69], ["Ca", -2.85, 0.01, -2.66]], "0, not settled": [["F", 1.2, -1.21, 1.23], ["F", 1.18, 1.25, -1.25], ["F", -1.27, -1.18, -1.23], ["F", -1.26, 1.24, 1.21], ["F", 1.32, -1.34, -1.36], ["F", 1.34, 1.39, 1.35], ["F", -1.4, -1.37, 1.38], ["F", -1.44, 1.44, -1.41], ["Ca", 2.66, -2.68, -0.02], ["Ca", 2.68, 0.04, 2.69], ["Ca", 2.66, 0.01, -2.71], ["Ca", -0.03, -2.67, -2.71], ["Ca", -0.05, -2.68, 2.71], ["Ca", 2.67, 2.72, 0.0], ["Ca", -0.02, 2.71, 2.68], ["Ca", -2.73, -2.67, 0.01]], "-1, not settled": [["F", -0.48, -1.37, -1.39], ["F", -0.48, 1.38, 1.38], ["F", -0.48, -1.46, 1.46], ["F", -0.48, 1.46, -1.46], ["F", 2.33, -1.42, -1.44], ["F", 2.33, 1.44, 1.44], ["F", 2.34, -1.45, 1.47], ["F", 2.36, 1.46, -1.47], ["Ca", -1.81, -0.01, 2.72], ["Ca", -1.83, 0.02, -2.72], ["Ca", -1.82, -2.72, 0.01], ["Ca", -1.82, 2.73, -0.02], ["F", -3.17, 1.37, 1.37], ["F", -3.19, -1.37, -1.36], ["F", -3.19, -1.36, 1.37], ["F", -3.2, 1.38, -1.36]], "-3, not settled": [["F", -0.92, 2.11, -0.95], ["F", -0.94, -0.99, 2.2], ["F", 2.22, -0.98, -0.95], ["Ca", -2.08, 0.42, -2.07], ["F", -0.85, 1.99, 2.05], ["Ca", -2.06, -2.12, 0.44], ["Ca", 0.49, -2.09, -2.1], ["F", 2.1, 2.02, -0.86], ["F", 2.08, -0.9, 2.05], ["F", -1.91, -1.95, -1.95], ["F", 2.06, 2.02, 2.07], ["F", -0.64, -3.65, -0.73], ["F", -3.66, -0.77, -0.68], ["F", -0.69, -0.71, -3.67], ["Ca", -2.11, 3.24, 0.58], ["Ca", 0.63, 3.24, -2.1]]}}}, "notes": {"on all the methods": ["Charges from +3 to −5 were calculated, in a supercell of 60 atoms whose images lie 10.2 Å apart. There, at one mean-value k-point, away from Γ, VASP relaxed 51 defect structures with PBEsol, and then, with r²SCAN, the best at each charge that the defect held. A relaxation stops, often at its first step in the second functional, once it is predicted to gain under 4 meV more in the first or 8 meV in the second (16 after its first step), and that gain is counted. One that runs out of steps may have up to 50 meV left. The size correction (after Kumagai and Oba) uses a static permittivity of 7.2.", "Only the nearest neighbours are listed, so longer bonds may be left out.", "Every value leaves out spin–orbit coupling, which in r²SCAN hardly changes the host's gap.", "The host was relaxed with its symmetry kept. On a coarser k-mesh that both codes took, VASP's gap with the supercell's PAW files differs from our DFT code's in HSE06 by −0.006 eV (−0.1%), and in DD-RSH-CAM by −0.030 eV (−0.2%).", "DD-RSH-CAM's share of exact exchange comes from the electronic permittivity in r²SCAN, and wasn't made self-consistent. Fitted to the screening in the random-phase approximation on r²SCAN's bands, its inverse range is 1.51 Å⁻¹.", "The search can miss a lower structure. In the quickest 59 settled defects of a random sample, twelve further random starting structures at each charge that they held lowered the least energy at some Fermi level by over 0.1 eV in 8, in r²SCAN's first supercell, and by up to 1.3 eV (26% of that gap). This record's search had no such random structures.", "To scale any error here, 0.1 eV is 1.1% of this crystal's gap in HSE06. The tests and other runs of ours that the methods' notes cite mostly used earlier builds of the programs."], "on r²SCAN": ["The band edges are HSE06's, by our DFT code, 9.4 eV apart, with the top placed by VASP. Aligned by the mean electrostatic potential, HSE06's valence-band top lies 1.04 eV below r²SCAN's, and its conduction-band bottom 0.37 eV above r²SCAN's, whose gap is 8.04 eV with the supercell's settings. Unless it is said below, a deep level stays put while those edges move, so its depth changes by that edge's shift.", "The defect's levels aren't settled, since at a charge of +3 and −3 a run didn't finish or didn't settle.", "The study goes on without counting those runs of the defect, so none of the numbers below is settled. As the Fermi level rises through the gap, the defect's charge goes from +2 to +1, then 0, then −1, then −3. (+2/+1) lies 0.85 eV above the valence-band top and 8.59 eV below the conduction-band bottom. (+1/0) lies 2.60 eV above the valence-band top and 6.84 eV below the conduction-band bottom. (0/−1) lies 7.50 eV above the valence-band top and 1.94 eV below the conduction-band bottom. (−1/−3) lies 8.77 eV above the valence-band top and 0.67 eV below the conduction-band bottom. It takes more than one electron at once (negative U), and there the charge −2 lies 0.13 eV higher.", "At a charge of +1, with four unpaired electrons and 82% of the atoms' spin on one Co, it has 7 F at 1.90 to 2.51 Å, where Ca had 8 F at 2.35 Å (of which 1 F is now 2.84 Å away). At a charge of 0, with three unpaired electrons and 94% of the atoms' spin on one Co, it has 8 F at 2.10 to 2.48 Å, where Ca had 8 F at 2.35 Å. At a charge of +2, with one unpaired electron and 83% of the atoms' spin on one Co, it has 6 F at 1.79 to 1.84 Å, where Ca had 8 F at 2.35 Å (of which 2 F are now 3.07 Å away), and lies 0.5 Å off the site, and 2 F atoms have moved 0.8 to 0.9 Å towards the defect's site. At a charge of −1, with two unpaired electrons and 97% of the atoms' spin on one Co, it has 4 F at 2.01 to 2.12 Å, where Ca had 8 F at 2.35 Å (of which 4 F are now 3.09 to 3.14 Å away), and lies 0.9 Å off the site. At a charge of −3, with two unpaired electrons and 96% of the atoms' spin on one Co, it has 4 F at 2.48 to 2.98 Å and 3 Ca at 2.96 to 3.00 Å, where Ca had 8 F at 2.35 Å (of which 4 F are now 3.03 to 3.55 Å away), and lies 1.0 Å off the site, and one F atom has moved 2.0 Å away from the defect's site.", "Formation energy, not settled: 0.65 eV with the Fermi level in mid-gap (−2.80 eV at the valence-band top and −2.64 eV at the conduction-band bottom), under the conditions of growth that favour the defect most, with chemical potentials, counted from the elements at 0 K, of −3.37 eV for Co and −9.23 eV for Ca, in equilibrium with solid CoF₂ from the Materials Project. Where the energy is below zero, the defect would form until it had moved the Fermi level.", "At a charge of +1 the defect can capture an electron from the conduction-band bottom, which frees 6.84 eV. Its luminescence isn't settled, since its levels aren't, so these numbers are only for information. The atoms then move, by 3.5 amu^½ Å in mass-weighted distance, and give 1.82 eV to phonons, so the emission peaks at 5.02 eV. Of that relaxation, 0.68 eV is the correction for the cell's size, mostly for the ions' polarisation beyond it. The motion and its forces are only those within the cell. By the forces that set off that motion, the phonons' mean energy is 51 meV, and so the Huang–Rhys factor is 36. That makes the band 0.72 eV wide at half its height in the cold, and 0.83 eV at 300 K. The two states' parabolas cross 3.5 eV up, which is the classical barrier to capture without light. Any error in HSE06's gap passes into these energies.", "At a charge of +3, −3 and −5 at least one starting structure didn't settle, or moved atoms too far out for this cell, and is left out. Where Co has a partly filled d or f shell, its levels are less sure, since r²SCAN misplaces such a shell. The spin isn't settled, since with five unpaired electrons the charge of +2 lies only about 0.05 eV higher than with one. At a charge of +3 a state with four unpaired electrons lay lowest in PBEsol, but had some of its charge in a band. So the one that was kept, with no unpaired electrons, may be an excited state, and that charge more stable than it seems.", "The chemical potentials rest on energies at 0 K in r²SCAN, by our DFT code, of the elements, the host and any competing phases, each relaxed within its symmetry and searched for lower magnetic states in small cells. Those phases were picked from lists of known and predicted crystals by earlier calculations and learned potentials' estimates, so one may have been missed. Unmeasured cells that seem to be only the host with a little of the guest weren't counted.", "The formation energy depends only on the difference between the two chemical potentials, and other pairs may give the same."], "on HSE06": ["The defect's levels aren't settled, since at a charge of +3 and −3 a run didn't finish or didn't settle. The study goes on without counting those runs of the defect, so none of the numbers below is settled.", "Our DFT code then relaxed the perfect cell and 18 of the defect's structures in HSE06, on the same lattice. The perfect cell's atoms hardly moved. The valence-band top is the perfect cell's highest level, moved by HSE06's step from its k-point to the true top, and the gap of 9.4 eV is HSE06's by our DFT code.", "At each structure's end our DFT code searched for a lower electronic state, with the net spin free. The atoms were held in that search, so it can miss a state that is lower only once they have moved. At a charge of −5 the state that counts is that search's, with opposed moments and no net spin, and lies 0.13 eV below the state with two unpaired electrons from which the search began, which is part of its gain on relaxing.", "At a charge of +2 the defect was also relaxed from the structure and spin that it has in DD-RSH-CAM, which gave no clearly lower state that it holds tightly. At a charge of −5 the defect was also relaxed from the structure and spin that it has in DD-RSH-CAM, which gave no clearly lower state that it holds tightly. At a charge of −4 the defect was also relaxed from the structure and spin that it has in DD-RSH-CAM, which gave no clearly lower state that it holds tightly. At a charge of −1 the defect was also relaxed from the structure and spin that it has in DD-RSH-CAM, which gave the state that counts, whose gain on relaxing is from there.", "As the Fermi level rises through the gap, the defect's charge goes from +2 to +1, then 0, then −1, then −3. (+2/+1) lies 0.34 eV above the valence-band top and 9.10 eV below the conduction-band bottom. (+1/0) lies 2.53 eV above the valence-band top and 6.92 eV below the conduction-band bottom. (0/−1) lies 7.65 eV above the valence-band top and 1.80 eV below the conduction-band bottom. (−1/−3) lies 8.92 eV above the valence-band top and 0.52 eV below the conduction-band bottom. It takes more than one electron at once (negative U), and there the charge −2 lies 0.26 eV higher.", "Counting from the valence-band top, the study from r²SCAN's energies, in the same gap, has (+2/+1) at 0.85 eV; (+1/0) at 2.60 eV; (0/−1) at 7.50 eV; (−1/−3) at 8.77 eV.", "At a charge of +1, with four unpaired electrons and 84% of the atoms' spin on one Co, it has 7 F at 1.88 to 2.53 Å, where Ca had 8 F at 2.35 Å (of which 1 F is now 2.85 Å away). At a charge of +2, with one unpaired electron and 90% of the atoms' spin on one Co, it has 6 F at 1.77 to 1.82 Å, where Ca had 8 F at 2.35 Å (of which 2 F are now 3.12 Å away), and lies 0.5 Å off the site, and 2 F atoms have moved 0.8 to 0.9 Å towards the defect's site. At a charge of 0, with three unpaired electrons and 94% of the atoms' spin on one Co, it has 8 F at 2.10 to 2.48 Å, where Ca had 8 F at 2.35 Å. At a charge of −1, with two unpaired electrons and 97% of the atoms' spin on one Co, it has 8 F at 2.34 to 2.57 Å, where Ca had 8 F at 2.35 Å. At a charge of −3, with two unpaired electrons and 94% of the atoms' spin on one Co, it has 6 F at 2.51 to 3.05 Å and 3 Ca at 2.96 to 2.99 Å, where Ca had 8 F at 2.35 Å (of which 2 F are now 3.37 to 3.56 Å away), and lies 1.0 Å off the site, and one F atom has moved 2.0 Å away from the defect's site.", "The defect's own relaxation in HSE06 gained 1.18 eV at +3, 0.06 eV at +2, 0.02 eV at +1, 0.00 eV at 0, 0.02 eV at −1, 0.03 eV at −2, 0.04 eV at −3, 0.04 eV at −4 and 0.18 eV at −5.", "At a charge of +1 the defect can capture an electron from the conduction-band bottom, which frees 6.92 eV. Its luminescence isn't settled, since its levels aren't, so these numbers are only for information. The atoms then move, by 3.8 amu^½ Å in mass-weighted distance, and give 1.95 eV to phonons, so the emission peaks at 4.96 eV. Of that relaxation, 0.69 eV is the correction for the cell's size, mostly for the ions' polarisation beyond it. The motion and its forces are only those within the cell. By the forces that set off that motion, the phonons' mean energy is 53 meV, and so the Huang–Rhys factor is 37. That makes the band 0.76 eV wide at half its height in the cold, and 0.86 eV at 300 K. The two states' parabolas cross 3.1 eV up, which is the classical barrier to capture without light. Any error in HSE06's gap passes into these energies.", "At a charge of +3, −3 and −5 at least one starting structure didn't settle, or moved atoms too far out for this cell, and is left out. Where Co has a partly filled d or f shell, its levels are less sure, since its starting structures and spins come from semilocal functionals, and a hybrid too can misplace such a shell."], "on DD-RSH-CAM": ["The defect's levels aren't settled, since at a charge of +3 and −3 a run didn't finish or didn't settle. The study goes on without counting those runs of the defect, so none of the numbers below is settled.", "Our DFT code then relaxed the perfect cell and 19 of the defect's structures in DD-RSH-CAM, on the same lattice. The perfect cell's atoms hardly moved. The valence-band top is the perfect cell's highest level, moved by DD-RSH-CAM's step from its k-point to the true top, and the gap of 13.3 eV is DD-RSH-CAM's by our DFT code. DD-RSH-CAM's share of exact exchange falls from 100% at short range to 46% at long range, which is the inverse of the crystal's electronic permittivity, and is half way between at 0.3 Å.", "At each structure's end our DFT code searched for a lower electronic state, with the net spin free. The atoms were held in that search, so it can miss a state that is lower only once they have moved. At a charge of +2 the state that counts is that search's, with five unpaired electrons, and lies 0.05 eV below the state with three unpaired electrons from which the search began, which is part of its gain on relaxing. At a charge of −5 that search didn't finish.", "At a charge of +3 the defect was also relaxed from the structure and spin that it has in HSE06, which gave the state that counts, whose gain on relaxing is from there. At a charge of +2 the defect was also relaxed from the structure and spin that it has in HSE06, which gave no clearly lower state that it holds tightly. At a charge of −1 the defect was also relaxed from the structure and spin that it has in HSE06, which gave no clearly lower state that it holds tightly.", "As the Fermi level rises through the gap, the defect's charge goes from +3 to +2, then +1, then 0, then −1, then −3, then −4. (+3/+2) lies 1.85 eV above the valence-band top and 11.50 eV below the conduction-band bottom. (+2/+1) lies 2.69 eV above the valence-band top and 10.65 eV below the conduction-band bottom. (+1/0) lies 5.42 eV above the valence-band top and 7.93 eV below the conduction-band bottom. (0/−1) lies 11.57 eV above the valence-band top and 1.78 eV below the conduction-band bottom. (−1/−3) lies 12.01 eV above the valence-band top and 1.34 eV below the conduction-band bottom. It takes more than one electron at once (negative U), and there the charge −2 lies 0.35 eV higher. (−3/−4) lies 13.25 eV above the valence-band top and 0.09 eV below the conduction-band bottom.", "Counting from the valence-band top, the study from r²SCAN's energies, in HSE06's gap of 9.4 eV, has (+2/+1) at 0.85 eV; (+1/0) at 2.60 eV; (0/−1) at 7.50 eV; (−1/−3) at 8.77 eV. That puts (+2/+1) 8.59 eV, (+1/0) 6.84 eV, (0/−1) 1.94 eV and (−1/−3) 0.67 eV below HSE06's conduction-band bottom.", "At a charge of +1, with four unpaired electrons and 90% of the atoms' spin on one Co, it has 6 F at 1.84 to 2.20 Å, where Ca had 8 F at 2.35 Å (of which 2 F are now 2.71 to 2.94 Å away). At a charge of +2, with five unpaired electrons and 71% of the atoms' spin on one Co, it has 6 F at 1.78 to 2.25 Å, where Ca had 8 F at 2.35 Å (of which 2 F are now 2.86 to 2.95 Å away), and lies 0.5 Å off the site. At a charge of 0, with three unpaired electrons and 96% of the atoms' spin on one Co, it has 8 F at 2.10 to 2.48 Å, where Ca had 8 F at 2.35 Å. At a charge of +3, with four unpaired electrons and 66% of the atoms' spin on one Co, it has 6 F at 1.77 to 1.87 Å, where Ca had 8 F at 2.35 Å (of which 2 F are now 3.03 to 3.29 Å away), and lies 0.4 Å off the site, and 3 F atoms have moved 0.8 to 0.9 Å off their sites. At a charge of −1, with two unpaired electrons and 97% of the atoms' spin on one Co, it has 8 F at 2.37 to 2.60 Å, where Ca had 8 F at 2.35 Å.", "At a charge of +3 and −5 the run of a structure that isn't among the stable ones in r²SCAN didn't finish soundly, and is left out.", "The defect's own relaxation in DD-RSH-CAM gained 0.31 eV at +3, 1.80 eV at +2, 0.11 eV at +1, 0.00 eV at 0, 0.22 eV at −1, 0.09 eV at −2, 0.13 eV at −3, 0.20 eV at −4 and 0.38 eV at −5.", "At a charge of +1 the defect can capture an electron from the conduction-band bottom, which frees 7.93 eV. Its luminescence isn't settled, since its levels aren't, so these numbers are only for information. The atoms then move, by 4.6 amu^½ Å in mass-weighted distance, and give 2.40 eV to phonons, so the emission peaks at 5.52 eV. Of that relaxation, 0.72 eV is the correction for the cell's size, mostly for the ions' polarisation beyond it. The motion and its forces are only those within the cell. By the forces that set off that motion, the phonons' mean energy is 56 meV, and so the Huang–Rhys factor is 43. That makes the band 0.86 eV wide at half its height in the cold, and 0.97 eV at 300 K. The two states' parabolas cross 3.2 eV up, which is the classical barrier to capture without light. Any error in DD-RSH-CAM's gap passes into these energies.", "At a charge of +3, −3 and −5 at least one starting structure didn't settle, or moved atoms too far out for this cell, and is left out. Where Co has a partly filled d or f shell, its levels are less sure, since its starting structures and spins come from semilocal functionals, and a hybrid too can misplace such a shell. That near the conduction-band bottom, and at so high a charge, (−3/−4) may not lie in the gap at all, given the error of the correction for the cell's size.", "No charge more positive than +3 was calculated, though it may reach one, so a level may be missing, and the formation energy too high."]}, "run_times": ["HSE06 single point, with a search for lower states, in our DFT code, 2 runs (60 atoms): 194 to 386 s each on 8 vCPUs (AMD EPYC, Intel Xeon).", "HSE06 relaxation, with a search for lower states, in our DFT code, 20 runs (60 atoms): 82 to 9,627 s each on 8 vCPUs (AMD EPYC, Intel Xeon).", "HSE06 band edges of the host in our DFT code (3 atoms): 7 s on 16 vCPUs (AMD EPYC).", "DD-RSH-CAM single point, with a search for lower states, in our DFT code, 2 runs (60 atoms): 270 to 866 s each on 8 vCPUs (AMD EPYC, Intel Xeon).", "DD-RSH-CAM relaxation, with a search for lower states, in our DFT code, 19 runs (60 atoms): 139 to 38,306 s each on 8 vCPUs (AMD EPYC, Intel Xeon).", "DD-RSH-CAM band edges of the host in our DFT code (3 atoms): 8 s on 16 vCPUs (AMD EPYC).", "DD-RSH-CAM relaxation, with a search for lower states, in our DFT code, which ended unfinished, 2 runs: 21,669 to 21,700 s each on 8 vCPUs (Intel Xeon)."]}